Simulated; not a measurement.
{"material": "amorphous Ta₂Zr₂O₉ on GaN", "family": "amorphous insulators on GaN and silicon carbide", "design": {"channel": "GaN", "host": "Zr", "guest": "Ta", "share": 0.5, "nitrogen": 0}, "what": "one periodic stack of amorphous Ta₂Zr₂O₉ and GaN(0001), with two interfaces", "formula": "Ga120Ta16Zr16H18N120O81", "method": "Quenched from the melt with the learned potential PET-MAD, and partly relaxed in r²SCAN with the channel's inner planes held. The barriers use this stack's line-up, HSE06 edges for the channel, and dielectric-dependent PBE0 edges for the vibrating glass. The channel is two mirrored halves, whose backs are capped with hydrogen and face each other across a gap.", "check_against_measurements": {"summary": "Barriers for holes were compared with 18 photoemission values from three groups, mostly of simple oxides on GaN. A change of insulator within one group's values was 0.63 eV off, against 1.03 eV for predicting no change, but among the metal oxides alone it was hardly better than predicting no change. Barriers for electrons failed the same check (1.6 eV off, no better than no change), and oxynitrides, the interface's own dipole and the other properties are unchecked.", "properties": {"barrier for holes": {"bar": "missed, with an error in a change of 0.63 eV, where 0.5 was allowed and predicting no change gives 1.03", "least_change_taken_as_resolved": "0.65 eV"}}, "failed": {"barrier for electrons": "an error in a change of 1.63 eV, against a bar of 0.50 and 1.60 for predicting no change"}}, "known_limit": "Against 12 measured cases on GaN and SiC, ten of this method's conduction edges were within about 0.8 eV, as often high as low. MgO's was about 3 eV too low, and that of an oxide of Al and Ti 1.5 eV too high. So a change in the barrier for electrons between insulators was no better than predicting none.", "caveats": ["By our own rule, a cell is partly crystallised if its cations' strongest Bragg peak is over half a perfect crystal's. Glassy ones have 0.15 to 0.4 of it, and some lie between.", "The hybrid's gaps of these glasses can miss those of real films by about 2 eV either way. Silica's is 9.9 eV against a measured 8.9 (Afanas'ev and Stesmans, 2000), and MgO's barriers on GaN are 2.3 eV for holes and 0.1 for electrons, against a measured 1.2 and 2.8 (Supardan and colleagues, 2019)."], "against_photoemission": "This very pair wasn't compared. In the check's Ta₂O₅ on GaN, the insulator's conduction edge over the channel's valence edge is 0.78 eV above one group's measured value, and the barrier for holes is 0.44 eV above one group's measured value. In the check's ZrO₂ on GaN, the insulator's conduction edge over the channel's valence edge is 0.32 eV below one group's measured value, and the barrier for holes is 0.75 eV above one group's measured value. This design may miss by another amount.", "quench_ps": 13.8, "partly_crystallised": false, "strongest_bragg_peak_of_the_cations": 0.373, "barriers_ev": {"electrons": 1.522, "holes": 0.88}, "r2scan_gap_at_one_k_point_ev": 2.404, "largest_force_left_ev_angstrom": 0.087, "structure_from_learned_potential": {"lattice_angstrom": [[9.567, 5.524, 0.0], [-9.567, 5.524, 0.0], [0.0, 0.0, 46.029]], "sites_fractional": [["Ga", 0.0004, 0.5003, 0.607], ["Ga", 0.1642, 0.8335, 0.6077], ["Ga", 0.0036, 0.0008, 0.6096], ["Ga", 0.1657, 0.3309, 0.6097], ["Ga", 0.3325, 0.6686, 0.6085], ["Ga", 0.3338, 0.171, 0.6101], ["Ga", 0.5001, 0.5013, 0.6107], ["Ga", 0.6668, 0.8377, 0.6106], ["Ga", 0.5005, 0.0043, 0.6085], ["Ga", 0.6652, 0.3344, 0.6105], ["Ga", 0.8314, 0.6699, 0.6086], ["Ga", 0.8338, 0.1682, 0.6074], ["N", 0.1669, 0.6684, 0.5941], ["N", 0.3328, 0.0025, 0.5963], ["N", 0.1665, 0.1667, 0.595], ["N", 0.332, 0.5001, 0.5967], ["N", 0.5008, 0.8362, 0.5959], ["N", 0.4996, 0.336, 0.5954], ["N", 0.6632, 0.6703, 0.5959], ["N", 0.8349, 0.9997, 0.5963], ["N", 0.6675, 0.1696, 0.5949], ["N", 0.8324, 0.5022, 0.5961], ["N", 0.9991, 0.8345, 0.5945], ["N", 0.0008, 0.3328, 0.5946], ["Ga", 0.1669, 0.667, 0.5524], ["Ga", 0.3333, 0.0009, 0.5533], ["Ga", 0.1668, 0.1665, 0.5531], ["Ga", 0.3334, 0.4995, 0.5537], ["Ga", 0.5006, 0.8337, 0.5532], ["Ga", 0.4999, 0.3338, 0.5535], ["Ga", 0.6656, 0.667, 0.5535], ["Ga", 0.8337, 0.9992, 0.5534], ["Ga", 0.6668, 0.1677, 0.5529], ["Ga", 0.8326, 0.5, 0.5533], ["Ga", 0.9997, 0.8336, 0.5527], ["Ga", 0.0006, 0.3331, 0.5526], ["N", 0.0, 0.5, 0.5392], ["N", 0.1667, 0.8333, 0.5392], ["N", 0.0, 0.0, 0.5392], ["N", 0.1667, 0.3333, 0.5392], ["N", 0.3333, 0.6667, 0.5392], ["N", 0.3333, 0.1667, 0.5392], ["N", 0.5, 0.5, 0.5392], ["N", 0.6667, 0.8333, 0.5392], ["N", 0.5, 0.0, 0.5392], ["N", 0.6667, 0.3333, 0.5392], ["N", 0.8333, 0.6667, 0.5392], ["N", 0.8333, 0.1667, 0.5392], ["Ga", 0.0, 0.5, 0.4967], ["Ga", 0.1667, 0.8333, 0.4967], ["Ga", 0.0, 0.0, 0.4967], ["Ga", 0.1667, 0.3333, 0.4967], ["Ga", 0.3333, 0.6667, 0.4967], ["Ga", 0.3333, 0.1667, 0.4967], ["Ga", 0.5, 0.5, 0.4967], ["Ga", 0.6667, 0.8333, 0.4967], ["Ga", 0.5, 0.0, 0.4967], ["Ga", 0.6667, 0.3333, 0.4967], ["Ga", 0.8333, 0.6667, 0.4967], ["Ga", 0.8333, 0.1667, 0.4967], ["N", 0.1667, 0.6667, 0.4828], ["N", 0.3333, 1.0, 0.4828], ["N", 0.1667, 0.1667, 0.4828], ["N", 0.3333, 0.5, 0.4828], ["N", 0.5, 0.8333, 0.4828], ["N", 0.5, 0.3333, 0.4828], ["N", 0.6667, 0.6667, 0.4828], ["N", 0.8333, 1.0, 0.4828], ["N", 0.6667, 0.1667, 0.4828], ["N", 0.8333, 0.5, 0.4828], ["N", 0.0, 0.8333, 0.4828], ["N", 1.0, 0.3333, 0.4828], ["Ga", 0.1667, 0.6667, 0.4403], ["Ga", 0.3333, 1.0, 0.4403], ["Ga", 0.1667, 0.1667, 0.4403], ["Ga", 0.3333, 0.5, 0.4403], ["Ga", 0.5, 0.8333, 0.4403], ["Ga", 0.5, 0.3333, 0.4403], ["Ga", 0.6667, 0.6667, 0.4403], ["Ga", 0.8333, 1.0, 0.4403], ["Ga", 0.6667, 0.1667, 0.4403], ["Ga", 0.8333, 0.5, 0.4403], ["Ga", 0.0, 0.8333, 0.4403], ["Ga", 1.0, 0.3333, 0.4403], ["N", 0.0, 0.5, 0.4264], ["N", 0.1667, 0.8333, 0.4264], ["N", 0.0, 0.0, 0.4264], ["N", 0.1667, 0.3333, 0.4264], ["N", 0.3333, 0.6667, 0.4264], ["N", 0.3333, 0.1667, 0.4264], ["N", 0.5, 0.5, 0.4264], ["N", 0.6667, 0.8333, 0.4264], ["N", 0.5, 0.0, 0.4264], ["N", 0.6667, 0.3333, 0.4264], ["N", 0.8333, 0.6667, 0.4264], ["N", 0.8333, 0.1667, 0.4264], ["Ga", 0.0, 0.5, 0.3839], ["Ga", 0.1667, 0.8333, 0.3839], ["Ga", 0.0, 0.0, 0.3839], ["Ga", 0.1667, 0.3333, 0.3839], ["Ga", 0.3333, 0.6667, 0.3839], ["Ga", 0.3333, 0.1667, 0.3839], ["Ga", 0.5, 0.5, 0.3839], ["Ga", 0.6667, 0.8333, 0.3839], ["Ga", 0.5, 0.0, 0.3839], ["Ga", 0.6667, 0.3333, 0.3839], ["Ga", 0.8333, 0.6667, 0.3839], ["Ga", 0.8333, 0.1667, 0.3839], ["N", 0.1667, 0.6667, 0.37], ["N", 0.3333, 1.0, 0.37], ["N", 0.1667, 0.1667, 0.37], ["N", 0.3333, 0.5, 0.37], ["N", 0.5, 0.8333, 0.37], ["N", 0.5, 0.3333, 0.37], ["N", 0.6667, 0.6667, 0.37], ["N", 0.8333, 1.0, 0.37], ["N", 0.6667, 0.1667, 0.37], ["N", 0.8333, 0.5, 0.37], ["N", 0.0, 0.8333, 0.37], ["N", 1.0, 0.3333, 0.37], ["H", 0.3333, 1.0, 0.3478], ["H", 0.1667, 0.1667, 0.3478], ["H", 0.3333, 0.5, 0.3478], ["H", 0.5, 0.8333, 0.3478], ["H", 0.6667, 0.6667, 0.3478], ["H", 0.6667, 0.1667, 0.3478], ["H", 0.8333, 0.5, 0.3478], ["H", 0.0, 0.8333, 0.3478], ["H", 1.0, 0.3333, 0.3478], ["Ga", 0.0046, 0.5003, 0.0014], ["Ga", 0.1643, 0.8291, 0.0002], ["Ga", 0.9997, 0.9954, 0.9983], ["Ga", 0.1566, 0.3229, 0.9961], ["Ga", 0.3333, 0.6653, 0.0022], ["Ga", 0.333, 0.164, 0.0017], ["Ga", 0.4988, 0.5012, 0.0013], ["Ga", 0.6692, 0.8303, 0.0019], ["Ga", 0.5031, 0.9945, 0.9981], ["Ga", 0.6707, 0.3315, 0.0021], ["Ga", 0.8331, 0.6605, 0.9984], ["Ga", 0.8328, 0.1651, 0.0026], ["N", 0.1672, 0.6663, 0.0155], ["N", 0.3357, 0.9963, 0.0126], ["N", 0.1644, 0.163, 0.0132], ["N", 0.3255, 0.4916, 0.0126], ["N", 0.5026, 0.831, 0.0147], ["N", 0.5015, 0.3324, 0.0142], ["N", 0.6694, 0.6637, 0.0142], ["N", 0.8364, 0.9982, 0.0141], ["N", 0.6632, 0.1619, 0.0144], ["N", 0.8362, 0.4984, 0.0145], ["N", 0.9971, 0.8294, 0.0135], ["N", 0.0018, 0.3327, 0.0144], ["Ga", 0.1665, 0.6668, 0.0571], ["Ga", 0.334, 0.999, 0.0558], ["Ga", 0.1656, 0.1666, 0.0558], ["Ga", 0.3312, 0.4978, 0.0558], ["Ga", 0.5005, 0.8337, 0.0567], ["Ga", 0.5003, 0.3334, 0.0566], ["Ga", 0.6678, 0.6663, 0.0565], ["Ga", 0.8345, 0.9997, 0.0565], ["Ga", 0.6656, 0.1655, 0.0567], ["Ga", 0.8342, 0.5007, 0.0566], ["Ga", 0.9993, 0.8329, 0.0558], ["Ga", 0.0015, 0.3339, 0.0565], ["N", 0.0, 0.5, 0.0703], ["N", 0.1667, 0.8333, 0.0703], ["N", 0.0, 0.0, 0.0703], ["N", 0.1667, 0.3333, 0.0703], ["N", 0.3333, 0.6667, 0.0703], ["N", 0.3333, 0.1667, 0.0703], ["N", 0.5, 0.5, 0.0703], ["N", 0.6667, 0.8333, 0.0703], ["N", 0.5, 0.0, 0.0703], ["N", 0.6667, 0.3333, 0.0703], ["N", 0.8333, 0.6667, 0.0703], ["N", 0.8333, 0.1667, 0.0703], ["Ga", 0.0, 0.5, 0.1128], ["Ga", 0.1667, 0.8333, 0.1128], ["Ga", 0.0, 0.0, 0.1128], ["Ga", 0.1667, 0.3333, 0.1128], ["Ga", 0.3333, 0.6667, 0.1128], ["Ga", 0.3333, 0.1667, 0.1128], ["Ga", 0.5, 0.5, 0.1128], ["Ga", 0.6667, 0.8333, 0.1128], ["Ga", 0.5, 0.0, 0.1128], ["Ga", 0.6667, 0.3333, 0.1128], ["Ga", 0.8333, 0.6667, 0.1128], ["Ga", 0.8333, 0.1667, 0.1128], ["N", 0.1667, 0.6667, 0.1268], ["N", 0.3333, 1.0, 0.1268], ["N", 0.1667, 0.1667, 0.1268], ["N", 0.3333, 0.5, 0.1268], ["N", 0.5, 0.8333, 0.1268], ["N", 0.5, 0.3333, 0.1268], ["N", 0.6667, 0.6667, 0.1268], ["N", 0.8333, 1.0, 0.1268], ["N", 0.6667, 0.1667, 0.1268], ["N", 0.8333, 0.5, 0.1268], ["N", 0.0, 0.8333, 0.1268], ["N", 1.0, 0.3333, 0.1268], ["Ga", 0.1667, 0.6667, 0.1693], ["Ga", 0.3333, 1.0, 0.1693], ["Ga", 0.1667, 0.1667, 0.1693], ["Ga", 0.3333, 0.5, 0.1693], ["Ga", 0.5, 0.8333, 0.1693], ["Ga", 0.5, 0.3333, 0.1693], ["Ga", 0.6667, 0.6667, 0.1693], ["Ga", 0.8333, 1.0, 0.1693], ["Ga", 0.6667, 0.1667, 0.1693], ["Ga", 0.8333, 0.5, 0.1693], ["Ga", 0.0, 0.8333, 0.1693], ["Ga", 1.0, 0.3333, 0.1693], ["N", 0.0, 0.5, 0.1832], ["N", 0.1667, 0.8333, 0.1832], ["N", 0.0, 0.0, 0.1832], ["N", 0.1667, 0.3333, 0.1832], ["N", 0.3333, 0.6667, 0.1832], ["N", 0.3333, 0.1667, 0.1832], ["N", 0.5, 0.5, 0.1832], ["N", 0.6667, 0.8333, 0.1832], ["N", 0.5, 0.0, 0.1832], ["N", 0.6667, 0.3333, 0.1832], ["N", 0.8333, 0.6667, 0.1832], ["N", 0.8333, 0.1667, 0.1832], ["Ga", 0.0, 0.5, 0.2257], ["Ga", 0.1667, 0.8333, 0.2257], ["Ga", 0.0, 0.0, 0.2257], ["Ga", 0.1667, 0.3333, 0.2257], ["Ga", 0.3333, 0.6667, 0.2257], ["Ga", 0.3333, 0.1667, 0.2257], ["Ga", 0.5, 0.5, 0.2257], ["Ga", 0.6667, 0.8333, 0.2257], ["Ga", 0.5, 0.0, 0.2257], ["Ga", 0.6667, 0.3333, 0.2257], ["Ga", 0.8333, 0.6667, 0.2257], ["Ga", 0.8333, 0.1667, 0.2257], ["N", 0.1667, 0.6667, 0.2396], ["N", 0.3333, 1.0, 0.2396], ["N", 0.1667, 0.1667, 0.2396], ["N", 0.3333, 0.5, 0.2396], ["N", 0.5, 0.8333, 0.2396], ["N", 0.5, 0.3333, 0.2396], ["N", 0.6667, 0.6667, 0.2396], ["N", 0.8333, 1.0, 0.2396], ["N", 0.6667, 0.1667, 0.2396], ["N", 0.8333, 0.5, 0.2396], ["N", 0.0, 0.8333, 0.2396], ["N", 1.0, 0.3333, 0.2396], ["H", 0.3333, 1.0, 0.2618], ["H", 0.1667, 0.1667, 0.2618], ["H", 0.3333, 0.5, 0.2618], ["H", 0.5, 0.8333, 0.2618], ["H", 0.6667, 0.6667, 0.2618], ["H", 0.6667, 0.1667, 0.2618], ["H", 0.8333, 0.5, 0.2618], ["H", 0.0, 0.8333, 0.2618], ["H", 1.0, 0.3333, 0.2618], ["O", 0.0242, 0.3767, 0.8169], ["Zr", 0.1801, 0.1427, 0.93], ["O", 0.0126, 0.6532, 0.9149], ["O", 0.1967, 0.6151, 0.7505], ["Zr", 0.9756, 0.8157, 0.9299], ["O", 0.0462, 0.7689, 0.747], ["O", 0.504, 0.5031, 0.9614], ["Ta", 0.2029, 0.004, 0.8258], ["O", 0.6616, 0.8672, 0.6526], ["O", 0.2095, 0.3048, 0.8041], ["O", 0.7569, 0.6191, 0.8467], ["O", 0.7986, 0.2049, 0.6994], ["Ta", 0.3631, 0.5934, 0.8832], ["O", 0.3272, 0.8499, 0.9157], ["Zr", 0.4008, 0.7636, 0.8259], ["O", 0.3319, 0.277, 0.6996], ["O", 0.3656, 0.1474, 0.803], ["Zr", 0.3413, 0.9308, 0.8764], ["O", 0.4984, 0.6803, 0.848], ["O", 0.1342, 0.8022, 0.6475], ["O", 0.5335, 0.9817, 0.9585], ["O", 0.7684, 0.0372, 0.916], ["Zr", 0.4326, 0.7905, 0.7328], ["Zr", 0.0845, 0.2594, 0.8459], ["O", 0.2391, 0.422, 0.8645], ["O", 0.4124, 0.9319, 0.7608], ["O", 0.9075, 0.3469, 0.9129], ["Ta", 0.0588, 0.6285, 0.7285], ["O", 0.6305, 0.5209, 0.7], ["O", 0.354, 0.9305, 0.8247], ["O", 0.9519, 0.3358, 0.7625], ["Ta", 0.9356, 0.211, 0.929], ["O", 0.7286, 0.6889, 0.7935], ["O", 0.1116, 0.2728, 0.9562], ["O", 0.0869, 0.9262, 0.795], ["Zr", 0.6159, 0.6701, 0.6823], ["O", 0.1398, 0.1142, 0.8441], ["O", 0.5087, 0.5237, 0.885], ["O", 0.6772, 0.198, 0.7661], ["O", 0.5701, 0.9537, 0.7058], ["Ta", 0.3385, 0.2989, 0.7775], ["O", 0.1082, 0.9862, 0.7013], ["O", 0.5355, 0.4114, 0.7822], ["O", 0.5261, 0.7536, 0.906], ["O", 0.8074, 0.448, 0.8013], ["O", 0.0311, 0.9962, 0.6498], ["Ta", 0.5064, 0.3406, 0.8774], ["Ta", 0.9627, 0.8251, 0.6755], ["O", 0.159, 0.8801, 0.8574], ["Ta", 0.1764, 0.1644, 0.6787], ["O", 0.0262, 0.4931, 0.6464], ["Ta", 0.1989, 0.692, 0.937], ["Zr", 0.6917, 0.7224, 0.8698], ["O", 0.2482, 0.7587, 0.7044], ["O", 0.8306, 0.1649, 0.6481], ["O", 0.8441, 0.6435, 0.9581], ["O", 0.3267, 0.6932, 0.9634], ["Zr", 0.9945, 0.3164, 0.6749], ["O", 0.3426, 0.1867, 0.9615], ["Ta", 0.715, 0.0433, 0.843], ["Ta", 0.6876, 0.5168, 0.8104], ["O", 0.1405, 0.2958, 0.6495], ["Zr", 0.4937, 0.0596, 0.7924], ["O", 0.3169, 0.6849, 0.6482], ["Ta", 0.8471, 0.2849, 0.7979], ["Ta", 0.1643, 0.6669, 0.6684], ["O", 0.013, 0.9843, 0.9578], ["Zr", 0.521, 0.3485, 0.6773], ["O", 0.4224, 0.1439, 0.8717], ["O", 0.9978, 0.683, 0.6913], ["O", 0.2338, 0.5631, 0.913], ["O", 0.2438, 0.1426, 0.7537], ["O", 0.8655, 0.4776, 0.732], ["O", 0.6461, 0.3295, 0.6493], ["O", 0.6727, 0.1824, 0.8228], ["O", 0.3675, 0.287, 0.9095], ["O", 0.0802, 0.4993, 0.6975], ["O", 0.5126, 0.5113, 0.6507], ["Zr", 0.164, 0.4473, 0.7779], ["O", 0.8387, 0.1051, 0.8031], ["O", 0.5812, 0.8007, 0.7589], ["O", 0.1446, 0.8068, 0.9606], ["O", 0.8238, 0.786, 0.9029], ["O", 0.3016, 0.4182, 0.755], ["O", 0.3026, 0.7178, 0.8653], ["O", 0.8272, 0.7101, 0.6473], ["O", 0.3292, 0.192, 0.6496], ["Zr", 0.8593, 0.479, 0.9345], ["O", 0.0203, 0.5137, 0.9609], ["O", 0.8209, 0.8167, 0.6974], ["O", 0.6813, 0.3497, 0.9614], ["O", 0.5859, 0.2602, 0.712], ["O", 0.5458, 0.3836, 0.8381], ["O", 0.553, 0.9721, 0.866], ["O", 0.6768, 0.8287, 0.9617], ["O", 0.8954, 0.9585, 0.759], ["O", 0.2861, 0.6077, 0.802], ["O", 0.4695, 0.6741, 0.7043], ["Ta", 0.66, 0.0235, 0.6709], ["O", 0.581, 0.9248, 0.8075], ["Zr", 0.7357, 0.8738, 0.7864], ["Zr", 0.5121, 0.3538, 0.9437], ["Zr", 0.066, 0.96, 0.7502], ["O", 0.0587, 0.1835, 0.9032], ["O", 0.1515, 0.972, 0.9116], ["O", 0.0522, 0.2063, 0.6992], ["O", 0.883, 0.1794, 0.8599], ["Ta", 0.7422, 0.2854, 0.7292], ["O", 0.6499, 0.3918, 0.9054], ["Ta", 0.6083, 0.8981, 0.9345], ["O", 0.7566, 0.8921, 0.8412], ["O", 0.5237, 0.0228, 0.6489], ["O", 0.8379, 0.1802, 0.9637]]}, "structure_after_r2scan": {"lattice_angstrom": [[9.567, 5.524, 0.0], [-9.567, 5.524, 0.0], [0.0, 0.0, 46.029]], "sites_fractional": [["Ga", 0.001, 0.5013, 0.6073], ["Ga", 0.1646, 0.834, 0.6079], ["Ga", 0.0043, 0.0018, 0.6095], ["Ga", 0.1659, 0.3315, 0.6099], ["Ga", 0.3329, 0.6695, 0.6088], ["Ga", 0.3341, 0.1719, 0.6104], ["Ga", 0.5004, 0.502, 0.611], ["Ga", 0.6674, 0.8388, 0.6109], ["Ga", 0.5011, 0.0052, 0.6088], ["Ga", 0.6655, 0.3354, 0.6109], ["Ga", 0.8313, 0.671, 0.6089], ["Ga", 0.834, 0.1691, 0.6076], ["N", 0.1675, 0.6692, 0.5941], ["N", 0.3334, 0.0033, 0.5965], ["N", 0.1672, 0.1678, 0.5951], ["N", 0.3323, 0.5009, 0.5968], ["N", 0.5014, 0.8372, 0.5961], ["N", 0.5001, 0.337, 0.5956], ["N", 0.6634, 0.6713, 0.596], ["N", 0.8353, 0.0008, 0.5964], ["N", 0.6678, 0.1705, 0.5951], ["N", 0.833, 0.5034, 0.5963], ["N", 0.9995, 0.8351, 0.5946], ["N", 0.0011, 0.3336, 0.5948], ["Ga", 0.167, 0.6671, 0.5525], ["Ga", 0.3334, 0.001, 0.5535], ["Ga", 0.167, 0.1668, 0.5532], ["Ga", 0.3334, 0.4997, 0.5538], ["Ga", 0.5006, 0.8339, 0.5534], ["Ga", 0.5, 0.334, 0.5536], ["Ga", 0.6656, 0.6672, 0.5536], ["Ga", 0.8336, 0.9994, 0.5535], ["Ga", 0.6668, 0.1678, 0.553], ["Ga", 0.8326, 0.5002, 0.5535], ["Ga", 0.9997, 0.8336, 0.5528], ["Ga", 0.0007, 0.3332, 0.5528], ["N", 0.0, 0.5, 0.5392], ["N", 0.1667, 0.8333, 0.5392], ["N", 0.0, 0.0, 0.5392], ["N", 0.1667, 0.3333, 0.5392], ["N", 0.3333, 0.6667, 0.5392], ["N", 0.3333, 0.1667, 0.5392], ["N", 0.5, 0.5, 0.5392], ["N", 0.6667, 0.8333, 0.5392], ["N", 0.5, 0.0, 0.5392], ["N", 0.6667, 0.3333, 0.5392], ["N", 0.8333, 0.6667, 0.5392], ["N", 0.8333, 0.1667, 0.5392], ["Ga", 0.0, 0.5, 0.4967], ["Ga", 0.1667, 0.8333, 0.4967], ["Ga", 0.0, 0.0, 0.4967], ["Ga", 0.1667, 0.3333, 0.4967], ["Ga", 0.3333, 0.6667, 0.4967], ["Ga", 0.3333, 0.1667, 0.4967], ["Ga", 0.5, 0.5, 0.4967], ["Ga", 0.6667, 0.8333, 0.4967], ["Ga", 0.5, 0.0, 0.4967], ["Ga", 0.6667, 0.3333, 0.4967], ["Ga", 0.8333, 0.6667, 0.4967], ["Ga", 0.8333, 0.1667, 0.4967], ["N", 0.1667, 0.6667, 0.4828], ["N", 0.3333, 1.0, 0.4828], ["N", 0.1667, 0.1667, 0.4828], ["N", 0.3333, 0.5, 0.4828], ["N", 0.5, 0.8333, 0.4828], ["N", 0.5, 0.3333, 0.4828], ["N", 0.6667, 0.6667, 0.4828], ["N", 0.8333, 1.0, 0.4828], ["N", 0.6667, 0.1667, 0.4828], ["N", 0.8333, 0.5, 0.4828], ["N", 0.0, 0.8333, 0.4828], ["N", 1.0, 0.3333, 0.4828], ["Ga", 0.1667, 0.6667, 0.4403], ["Ga", 0.3333, 1.0, 0.4403], ["Ga", 0.1667, 0.1667, 0.4403], ["Ga", 0.3333, 0.5, 0.4403], ["Ga", 0.5, 0.8333, 0.4403], ["Ga", 0.5, 0.3333, 0.4403], ["Ga", 0.6667, 0.6667, 0.4403], ["Ga", 0.8333, 1.0, 0.4403], ["Ga", 0.6667, 0.1667, 0.4403], ["Ga", 0.8333, 0.5, 0.4403], ["Ga", 0.0, 0.8333, 0.4403], ["Ga", 1.0, 0.3333, 0.4403], ["N", 0.0, 0.5, 0.4264], ["N", 0.1667, 0.8333, 0.4264], ["N", 0.0, 0.0, 0.4264], ["N", 0.1667, 0.3333, 0.4264], ["N", 0.3333, 0.6667, 0.4264], ["N", 0.3333, 0.1667, 0.4264], ["N", 0.5, 0.5, 0.4264], ["N", 0.6667, 0.8333, 0.4264], ["N", 0.5, 0.0, 0.4264], ["N", 0.6667, 0.3333, 0.4264], ["N", 0.8333, 0.6667, 0.4264], ["N", 0.8333, 0.1667, 0.4264], ["Ga", 0.0, 0.5, 0.3839], ["Ga", 0.1667, 0.8333, 0.3839], ["Ga", 0.0, 0.0, 0.3839], ["Ga", 0.1667, 0.3333, 0.3839], ["Ga", 0.3333, 0.6667, 0.3839], ["Ga", 0.3333, 0.1667, 0.3839], ["Ga", 0.5, 0.5, 0.3839], ["Ga", 0.6667, 0.8333, 0.3839], ["Ga", 0.5, 0.0, 0.3839], ["Ga", 0.6667, 0.3333, 0.3839], ["Ga", 0.8333, 0.6667, 0.3839], ["Ga", 0.8333, 0.1667, 0.3839], ["N", 0.1667, 0.6667, 0.37], ["N", 0.3333, 1.0, 0.37], ["N", 0.1667, 0.1667, 0.37], ["N", 0.3333, 0.5, 0.37], ["N", 0.5, 0.8333, 0.37], ["N", 0.5, 0.3333, 0.37], ["N", 0.6667, 0.6667, 0.37], ["N", 0.8333, 1.0, 0.37], ["N", 0.6667, 0.1667, 0.37], ["N", 0.8333, 0.5, 0.37], ["N", 0.0, 0.8333, 0.37], ["N", 1.0, 0.3333, 0.37], ["H", 0.3333, 1.0, 0.3478], ["H", 0.1667, 0.1667, 0.3478], ["H", 0.3333, 0.5, 0.3478], ["H", 0.5, 0.8333, 0.3478], ["H", 0.6667, 0.6667, 0.3478], ["H", 0.6667, 0.1667, 0.3478], ["H", 0.8333, 0.5, 0.3478], ["H", 0.0, 0.8333, 0.3478], ["H", 1.0, 0.3333, 0.3478], ["Ga", 0.0051, 0.5004, 0.0012], ["Ga", 0.1651, 0.83, 0.0002], ["Ga", 0.9997, 0.9948, 0.9981], ["Ga", 0.1554, 0.3215, 0.9958], ["Ga", 0.3342, 0.6661, 0.0024], ["Ga", 0.3323, 0.1641, 0.002], ["Ga", 0.4992, 0.5016, 0.0009], ["Ga", 0.6658, 0.8311, 0.0005], ["Ga", 0.5019, 0.9968, 0.9992], ["Ga", 0.6718, 0.3324, 0.0021], ["Ga", 0.834, 0.6617, 0.9981], ["Ga", 0.8328, 0.1654, 0.0026], ["N", 0.1678, 0.6667, 0.0154], ["N", 0.3344, 0.9971, 0.0133], ["N", 0.1635, 0.1626, 0.0133], ["N", 0.3259, 0.4917, 0.0124], ["N", 0.5019, 0.8323, 0.015], ["N", 0.5022, 0.3331, 0.0141], ["N", 0.6697, 0.6659, 0.0134], ["N", 0.8351, 0.997, 0.0134], ["N", 0.6646, 0.1636, 0.0148], ["N", 0.8372, 0.4999, 0.0143], ["N", 0.9977, 0.8296, 0.0134], ["N", 0.0021, 0.333, 0.0144], ["Ga", 0.1665, 0.6669, 0.057], ["Ga", 0.3337, 0.9991, 0.0561], ["Ga", 0.1653, 0.1665, 0.0558], ["Ga", 0.331, 0.4976, 0.0556], ["Ga", 0.5006, 0.8338, 0.0568], ["Ga", 0.5005, 0.3335, 0.0566], ["Ga", 0.668, 0.6669, 0.056], ["Ga", 0.8341, 0.9991, 0.0561], ["Ga", 0.6658, 0.1659, 0.0568], ["Ga", 0.8344, 0.501, 0.0565], ["Ga", 0.9993, 0.8329, 0.0558], ["Ga", 0.0016, 0.3341, 0.0564], ["N", 0.0, 0.5, 0.0703], ["N", 0.1667, 0.8333, 0.0703], ["N", 0.0, 0.0, 0.0703], ["N", 0.1667, 0.3333, 0.0703], ["N", 0.3333, 0.6667, 0.0703], ["N", 0.3333, 0.1667, 0.0703], ["N", 0.5, 0.5, 0.0703], ["N", 0.6667, 0.8333, 0.0703], ["N", 0.5, 0.0, 0.0703], ["N", 0.6667, 0.3333, 0.0703], ["N", 0.8333, 0.6667, 0.0703], ["N", 0.8333, 0.1667, 0.0703], ["Ga", 0.0, 0.5, 0.1128], ["Ga", 0.1667, 0.8333, 0.1128], ["Ga", 0.0, 0.0, 0.1128], ["Ga", 0.1667, 0.3333, 0.1128], ["Ga", 0.3333, 0.6667, 0.1128], ["Ga", 0.3333, 0.1667, 0.1128], ["Ga", 0.5, 0.5, 0.1128], ["Ga", 0.6667, 0.8333, 0.1128], ["Ga", 0.5, 0.0, 0.1128], ["Ga", 0.6667, 0.3333, 0.1128], ["Ga", 0.8333, 0.6667, 0.1128], ["Ga", 0.8333, 0.1667, 0.1128], ["N", 0.1667, 0.6667, 0.1268], ["N", 0.3333, 1.0, 0.1268], ["N", 0.1667, 0.1667, 0.1268], ["N", 0.3333, 0.5, 0.1268], ["N", 0.5, 0.8333, 0.1268], ["N", 0.5, 0.3333, 0.1268], ["N", 0.6667, 0.6667, 0.1268], ["N", 0.8333, 1.0, 0.1268], ["N", 0.6667, 0.1667, 0.1268], ["N", 0.8333, 0.5, 0.1268], ["N", 0.0, 0.8333, 0.1268], ["N", 1.0, 0.3333, 0.1268], ["Ga", 0.1667, 0.6667, 0.1693], ["Ga", 0.3333, 1.0, 0.1693], ["Ga", 0.1667, 0.1667, 0.1693], ["Ga", 0.3333, 0.5, 0.1693], ["Ga", 0.5, 0.8333, 0.1693], ["Ga", 0.5, 0.3333, 0.1693], ["Ga", 0.6667, 0.6667, 0.1693], ["Ga", 0.8333, 1.0, 0.1693], ["Ga", 0.6667, 0.1667, 0.1693], ["Ga", 0.8333, 0.5, 0.1693], ["Ga", 0.0, 0.8333, 0.1693], ["Ga", 1.0, 0.3333, 0.1693], ["N", 0.0, 0.5, 0.1832], ["N", 0.1667, 0.8333, 0.1832], ["N", 0.0, 0.0, 0.1832], ["N", 0.1667, 0.3333, 0.1832], ["N", 0.3333, 0.6667, 0.1832], ["N", 0.3333, 0.1667, 0.1832], ["N", 0.5, 0.5, 0.1832], ["N", 0.6667, 0.8333, 0.1832], ["N", 0.5, 0.0, 0.1832], ["N", 0.6667, 0.3333, 0.1832], ["N", 0.8333, 0.6667, 0.1832], ["N", 0.8333, 0.1667, 0.1832], ["Ga", 0.0, 0.5, 0.2257], ["Ga", 0.1667, 0.8333, 0.2257], ["Ga", 0.0, 0.0, 0.2257], ["Ga", 0.1667, 0.3333, 0.2257], ["Ga", 0.3333, 0.6667, 0.2257], ["Ga", 0.3333, 0.1667, 0.2257], ["Ga", 0.5, 0.5, 0.2257], ["Ga", 0.6667, 0.8333, 0.2257], ["Ga", 0.5, 0.0, 0.2257], ["Ga", 0.6667, 0.3333, 0.2257], ["Ga", 0.8333, 0.6667, 0.2257], ["Ga", 0.8333, 0.1667, 0.2257], ["N", 0.1667, 0.6667, 0.2396], ["N", 0.3333, 1.0, 0.2396], ["N", 0.1667, 0.1667, 0.2396], ["N", 0.3333, 0.5, 0.2396], ["N", 0.5, 0.8333, 0.2396], ["N", 0.5, 0.3333, 0.2396], ["N", 0.6667, 0.6667, 0.2396], ["N", 0.8333, 1.0, 0.2396], ["N", 0.6667, 0.1667, 0.2396], ["N", 0.8333, 0.5, 0.2396], ["N", 0.0, 0.8333, 0.2396], ["N", 1.0, 0.3333, 0.2396], ["H", 0.3333, 1.0, 0.2618], ["H", 0.1667, 0.1667, 0.2618], ["H", 0.3333, 0.5, 0.2618], ["H", 0.5, 0.8333, 0.2618], ["H", 0.6667, 0.6667, 0.2618], ["H", 0.6667, 0.1667, 0.2618], ["H", 0.8333, 0.5, 0.2618], ["H", 0.0, 0.8333, 0.2618], ["H", 1.0, 0.3333, 0.2618], ["O", 0.0102, 0.3774, 0.8173], ["Zr", 0.1772, 0.1433, 0.9305], ["O", 0.0192, 0.6544, 0.915], ["O", 0.1755, 0.6098, 0.7519], ["Zr", 0.9783, 0.815, 0.9291], ["O", 0.036, 0.7718, 0.7458], ["O", 0.5066, 0.4991, 0.9613], ["Ta", 0.1877, 0.9991, 0.8255], ["O", 0.6635, 0.871, 0.6529], ["O", 0.1964, 0.3044, 0.8042], ["O", 0.7372, 0.6151, 0.8479], ["O", 0.8012, 0.2081, 0.6998], ["Ta", 0.3519, 0.5893, 0.882], ["O", 0.3479, 0.8508, 0.9172], ["Zr", 0.3847, 0.7631, 0.8262], ["O", 0.3329, 0.2797, 0.7001], ["O", 0.3486, 0.1435, 0.8026], ["Zr", 0.3245, 0.9321, 0.8783], ["O", 0.4828, 0.6771, 0.8471], ["O", 0.136, 0.8049, 0.6477], ["O", 0.5257, 0.9931, 0.9598], ["O", 0.7407, 0.0309, 0.9167], ["Zr", 0.4356, 0.8003, 0.732], ["Zr", 0.0689, 0.2555, 0.845], ["O", 0.2229, 0.4147, 0.8646], ["O", 0.4046, 0.9309, 0.7617], ["O", 0.9005, 0.3419, 0.913], ["Ta", 0.0485, 0.6292, 0.7284], ["O", 0.6303, 0.5226, 0.7005], ["O", 0.3416, 0.9325, 0.8257], ["O", 0.9339, 0.3305, 0.7629], ["Ta", 0.9172, 0.1972, 0.928], ["O", 0.716, 0.6899, 0.7947], ["O", 0.1074, 0.2649, 0.9564], ["O", 0.0707, 0.9204, 0.7947], ["Zr", 0.6204, 0.6729, 0.6822], ["O", 0.1238, 0.1097, 0.8434], ["O", 0.4943, 0.5174, 0.8839], ["O", 0.6657, 0.1974, 0.7671], ["O", 0.5741, 0.9653, 0.7069], ["Ta", 0.3247, 0.2994, 0.7774], ["O", 0.108, 0.9887, 0.701], ["O", 0.5216, 0.4109, 0.7826], ["O", 0.5213, 0.7441, 0.9041], ["O", 0.7949, 0.4478, 0.8023], ["O", 0.0324, 0.9988, 0.6495], ["Ta", 0.4995, 0.3412, 0.8776], ["Ta", 0.965, 0.8288, 0.6752], ["O", 0.1451, 0.8778, 0.8577], ["Ta", 0.1783, 0.167, 0.6788], ["O", 0.0268, 0.495, 0.6466], ["Ta", 0.2011, 0.6907, 0.9373], ["Zr", 0.6795, 0.7243, 0.8717], ["O", 0.2458, 0.7572, 0.7052], ["O", 0.8313, 0.1674, 0.6483], ["O", 0.8486, 0.6461, 0.9578], ["O", 0.3319, 0.6931, 0.9633], ["Zr", 0.9955, 0.3188, 0.6755], ["O", 0.3401, 0.1833, 0.9619], ["Ta", 0.6999, 0.0435, 0.8449], ["Ta", 0.6735, 0.5162, 0.8111], ["O", 0.1416, 0.298, 0.6498], ["Zr", 0.4821, 0.0605, 0.7931], ["O", 0.3167, 0.6857, 0.6484], ["Ta", 0.8319, 0.285, 0.7989], ["Ta", 0.1645, 0.668, 0.6688], ["O", 0.0105, 0.9781, 0.9575], ["Zr", 0.5225, 0.3499, 0.6778], ["O", 0.4101, 0.1425, 0.8725], ["O", 0.9956, 0.6827, 0.6902], ["O", 0.2283, 0.56, 0.9133], ["O", 0.2267, 0.1424, 0.7537], ["O", 0.857, 0.4781, 0.7319], ["O", 0.6493, 0.3338, 0.6497], ["O", 0.66, 0.1824, 0.824], ["O", 0.3628, 0.2876, 0.9105], ["O", 0.0778, 0.5004, 0.6979], ["O", 0.5132, 0.5137, 0.6509], ["Zr", 0.1499, 0.4474, 0.7783], ["O", 0.8281, 0.1061, 0.8053], ["O", 0.5701, 0.8017, 0.7606], ["O", 0.1495, 0.8075, 0.9607], ["O", 0.8248, 0.7838, 0.9025], ["O", 0.2889, 0.4202, 0.7552], ["O", 0.2902, 0.7177, 0.8659], ["O", 0.8259, 0.7135, 0.6473], ["O", 0.3307, 0.1933, 0.6498], ["Zr", 0.8606, 0.4788, 0.9344], ["O", 0.0234, 0.5156, 0.9608], ["O", 0.8244, 0.8201, 0.6978], ["O", 0.6853, 0.352, 0.9614], ["O", 0.5875, 0.2608, 0.712], ["O", 0.5313, 0.3774, 0.8378], ["O", 0.5395, 0.9757, 0.8681], ["O", 0.6483, 0.8272, 0.9605], ["O", 0.8813, 0.9599, 0.7601], ["O", 0.2709, 0.6056, 0.8027], ["O", 0.4772, 0.685, 0.7042], ["Ta", 0.6628, 0.0277, 0.6713], ["O", 0.5687, 0.9264, 0.8093], ["Zr", 0.7237, 0.8752, 0.7882], ["Zr", 0.5108, 0.3475, 0.944], ["Zr", 0.0503, 0.9595, 0.7503], ["O", 0.0423, 0.1653, 0.9043], ["O", 0.1633, 0.9719, 0.9123], ["O", 0.0518, 0.2066, 0.6993], ["O", 0.8707, 0.1786, 0.8615], ["Ta", 0.7415, 0.2842, 0.7302], ["O", 0.645, 0.3911, 0.9052], ["Ta", 0.5722, 0.8912, 0.9336], ["O", 0.7413, 0.8919, 0.8433], ["O", 0.5258, 0.025, 0.6492], ["O", 0.8366, 0.1833, 0.9638]]}, "definitions": "The barrier for holes is the channel's valence edge less the insulator's, and that for electrons is the insulator's conduction edge less the channel's. By our own rule, the glass's valence edge passes over one filled level for every 20 anions, which in oxides usually puts it 0.2 to 0.7 eV under the highest, and with nitrogen can put it further. Its conduction edge passes over up to as many empty levels that are spread over fewer than ten atoms.", "run_times": ["r²SCAN and HSE06 on the channel's crystal (4 atoms): 11 s on 16 vCPUs (Intel Xeon).", "melt, quench and vibrations of the glass with PET-MAD, 6 runs (104 atoms): 978 to 2,252 s each on 4 vCPUs (AMD EPYC, Intel Xeon).", "r²SCAN relaxation of the glass in the DFT code, 6 runs (104 atoms): 138 to 628 s each on 16 vCPUs (AMD EPYC, Intel Xeon).", "levels of the glass in the DFT code, once with HSE06 and twice with dielectric-dependent PBE0, 6 runs (104 atoms): 210 to 450 s each on 16 vCPUs (AMD EPYC).", "melt and quench of the insulator on the channel with PET-MAD, 10 runs (281 atoms): 1,207 to 1,515 s each on 16 vCPUs (AMD EPYC).", "r²SCAN relaxation of the stack in the DFT code, 10 runs (371 atoms): 382 to 901 s each on 16 vCPUs (AMD EPYC, Intel Xeon)."]}